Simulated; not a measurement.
{"formula": "Ni2ZrSb", "space_group": "P6_3/mmc", "property": "vacancy", "of": {"defect": "Ni vacancy", "charge": 0}, "method": {"name": "r²SCAN supercell, relaxed in a fixed cell", "program": "dft", "known_error": "In 25 pure metals the vacancy's energy was 0.3 eV from the measured one on average and up to 1.1 eV off; no alloy or metallic compound was checked, and of magnetic compounds only two oxides, whose O vacancies were 0.3 and 0.9 eV too high."}, "notes": ["It is in a supercell of 56 atoms that repeats every 9.3 Å.", "In the compound the chemical potential of Ni is at most its element's, and wherever it is lower, the vacancy costs less by as much.", "The values leave out spin–orbit coupling."], "structure": {"cell": {"a": 4.195, "c": 8.294}, "sites": [["Ni", "4f", "1/3", "2/3", 0.596], ["Zr", "2c", "1/3", "2/3", 0.25], ["Sb", "2a", 0, 0, 0]], "relaxed_in": "r²SCAN", "starting_structure": "a calculated one from the Open Quantum Materials Database"}, "values": {"formation_energy_with_its_atom_put_in_its_element_eV": 0.58, "the_same_with_no_atom_moved_eV": 0.78, "element_as": "ferromagnetic fcc Ni (space group Fm-3m)", "change_of_net_moment_muB": 0.0}, "ground_state": {"method": "r²SCAN", "program": "dft", "energy_above_hull_meV_per_atom": 30, "magnetic_order": "none"}, "notes_on_the_results": {"notes": ["Relaxing moves the nearest atoms: 3 Sb by 0.10 Å inwards; 4 Ni by 0.06 Å outwards on average; 4 Zr by 0.07 Å inwards on average.", "A learned potential (PET-OMat) gave DFT its first guess, and found no other low minimum by pushing the atoms around this vacancy."]}, "run_times": {"this_property": ["The learned potential PET-OMat, relaxations of a supercell with a vacancy (55 atoms, 1 defect position): 37 s on 16 vCPUs (AMD EPYC).", "r²SCAN relaxation in a fixed cell, 2 runs (3×3×3 k-mesh): 1.9 min (55 atoms, 5 steps) and 2.0 min (56 atoms, 4 steps) on 16 vCPUs (Intel Xeon).", "r²SCAN single point, 5 runs: from 42 s (55 atoms, 3×3×3 k-mesh) to 16 min (55 atoms, 210 k-points) on 16 vCPUs, summing to 21 min.", "r²SCAN single point (8 atoms, 189 k-points): 30 s on 4 vCPUs (AMD EPYC).", "Together these used 6.8 vCPU-hours.", "Its runs, timed or not, include those on the perfect crystal, but not any shared ones behind its element's energy."]}}